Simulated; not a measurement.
{"formula": "Sc3ZnIn2", "space_group": "P4/mmm", "property": "plasma frequency and Fermi velocity", "method": {"name": "r²SCAN", "program": "The DFT code and BoltzTraP2 26.3.1", "known_error": "In our tests on 28 metals, its plasma frequencies missed the measured ones by 13% in the median and were mostly too high, most of all in the magnets Fe and FeSn, at 1.7 and 2.6 times the measured."}, "notes": ["BoltzTraP2 interpolated the bands from 1410 irreducible k-points. The sums over the Fermi surface are at 300 K, without spin–orbit coupling. The plasma frequency is Drude's, unscreened. All electrons are taken to have one mean free path λ, which isn't calculated. Correlations that make electrons heavier are left out.", "These are the figures of the magnetic order that is given, and can change much with that order.", "The remaining notes are on the crystal's structure and ground state.", "r²SCAN can give a metal moments that are too large, or that the real one lacks, and can choose the wrong order."], "values": {"plasma_frequency_eV": 2.87, "rms_fermi_velocity_1e5_m_per_s": 3.87, "resistivity_times_mean_free_path_1e-16_ohm_m2": 27.9, "lowest_plasma_frequency_eV": 1.48, "highest_plasma_frequency_eV": 3.35, "resistivity_times_mean_free_path_along_best_axis_1e-16_ohm_m2": 20.9, "resistivity_times_mean_free_path_along_worst_axis_1e-16_ohm_m2": 86.3}, "structure": {"cell": {"a": 3.376, "c": 11.041}, "sites": [["Sc", "1a", 0, 0, 0], ["Sc", "2g", 0, 0, 0.354], ["Zn", "1d", 0.5, 0.5, 0.5], ["In", "2h", 0.5, 0.5, 0.1791]], "relaxed_in": "r²SCAN", "starting_structure": "a calculated one from the Alexandria database"}, "ground_state": {"method": "r²SCAN", "program": "dft", "energy_above_hull_meV_per_atom": 7, "magnetic_order": "antiferromagnetic"}, "notes_on_the_results": {"notes": ["The plasma frequency is 3.35 eV in the ab plane and 1.48 along c, with a root mean square of 2.87. On their own k-mesh, these sums have 0.44 states per eV and atom at the Fermi level.", "The resistivity times λ is 20.9 × 10⁻¹⁶ Ω m² in the ab plane and 86.3 along c, with a harmonic mean of 27.9."]}, "run_times": {"this_property": ["r²SCAN single point with band energies, 10 runs (12 atoms, 484 k-points, spin-polarised): from 21 s (bands at 56 k-points) to 61 s (bands at 570 k-points) on 16 vCPUs (AMD EPYC), summing to 7.0 min.", "BoltzTraP2, band interpolation and Boltzmann transport, 5 runs (12 atoms, 22 bands): from 9 s (56 irreducible k-points) to 21 s (1,410 irreducible k-points) on 4 vCPUs (AMD EPYC), summing to 66 s.", "Together these used 1.9 vCPU-hours."]}}